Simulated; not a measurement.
{"material": "amorphous Si₉₅Ca₅ oxynitride with 80% N", "family": "silicate glasses and oxynitrides", "design": {"base": "Si", "second": "Ca", "second_percent": 5, "third": null, "third_percent": 0, "fourth": null, "fourth_percent": 0, "nitrogen": 80}, "nominal_atomic_percent": {"Ca": 2.09, "N": 46.57, "O": 11.64, "Si": 39.7}, "method": "One cell of this glass, which learned potentials quenched from the melt and DFT then relaxed. One cell's values scatter about the glass's. Springs kept the hot anions from pairing. So fast a quench leaves more disorder than a real glass has, and the composition may really crystallise or unmix. VASP then calculated the cells in r²SCAN+rVV10 at one k-point, without spin. A cell counts as relaxed if no force is over 0.15 eV/Å. A learned potential proposes how the ions follow a strain or a field, and directions in which it slides are pinned. That can leave one cell's modulus a fifth too high. The moduli are Voigt's averages, an upper bound. Neighbours are counted within 1.32 times the cation's usual distance to its three nearest anions, and their means are over the cations. The mean bond length averages each kind of bond's median. The formation energy is from the elements' crystals and molecules, whose runs had their own cutoff and k-meshes, with no correction. The electrons' responses are plain r²SCAN's. The spectrum is of independent electrons on a finer mesh, with the empty bands raised by HSE06's shift. Tauc's line is fitted where α is 30,000 to 200,000 per cm, and no gap is given where it ends well below the cells' lowest transitions. The index is at 633 nm, from ε∞ in a finite field, with that spectrum's dispersion.", "check_against_measurements": {"summary": "Against measurements on dense films and bulk glasses of oxides and oxynitrides, this method's mean error, and its root-mean-square error in a change, were: density 1% low and 5% (45 cases); Young's modulus 18% low and 21% (29 cases); index 1% high and 3% (34 cases); dielectric constant κ 3% low and 37% (76 cases); Tauc gap 13% low and 23% (31 cases, and 1 with no value). Over amorphous materials of all sorts, they were 1% high and 2% for 50 bond lengths, and 1% high and 13% for 53 coordination numbers. No formation energy or thermal conductivity was compared.", "properties": {"density": {"bar": "met", "least_change_taken_as_resolved": "12%"}, "Young's modulus": {"bar": "missed, with an error in a change of 21% (23% among films), against a bar of 11% and 64% for predicting no change", "least_change_taken_as_resolved": "26%"}, "refractive index": {"bar": "missed, with an error in a change of 4.1% among films, against a bar of 3.5% and 19% for predicting no change", "least_change_taken_as_resolved": "7%"}, "dielectric constant κ": {"bar": "missed, with an error in a change of 37% (45% among films), against a bar of 15% and 90% for predicting no change", "least_change_taken_as_resolved": "57%"}, "Tauc gap": {"bar": "missed, with an error in a change of 23%, against a bar of 9% and 39% for predicting no change", "least_change_taken_as_resolved": "26%"}, "mean bond length": {"bar": "missed, with an error in a change of 2.7% among films, against a bar of 2% and 22% for predicting no change", "least_change_taken_as_resolved": "4%"}, "mean coordination number": {"bar": "missed, with an error in a change of 13% (15% among films), against a bar of 10% and 69% for predicting no change", "least_change_taken_as_resolved": "17%"}}}, "atoms_in_the_cell": {"Ca": 2, "N": 48, "O": 12, "Si": 41}, "density_g_per_cm3": 3.02, "youngs_modulus_gpa": 227.635, "mean_coordination": 4.14, "mean_bond_length_angstrom": 1.792, "formation_energy_ev_per_atom": -1.415, "static_dielectric_constant": 8.285, "refractive_index": 1.97, "tauc_gap_ev": 4.472, "bulk_modulus_gpa": 152.089, "shear_modulus_gpa": 91.014, "electronic_dielectric_constant": 3.776, "hse06_gap_between_levels_at_gamma_ev": 3.792, "failures": [], "structure_from_the_learned_potential": {"cubic_cell_side_angstrom": 10.494, "positions_angstrom": {"Ca": [[3.608, 5.305, 7.89], [8.455, 8.933, 5.737]], "N": [[8.834, 7.132, 2.283], [2.893, 9.778, 6.229], [8.579, 5.575, 5.135], [1.124, 3.08, 4.381], [6.835, 7.072, 6.609], [6.597, 3.5, 9.739], [7.334, 0.719, 9.864], [5.746, 5.891, 9.023], [6.398, 6.226, 3.712], [5.351, 10.376, 7.088], [1.798, 7.171, 6.157], [9.565, 2.389, 8.836], [7.187, 3.373, 3.633], [1.848, 0.971, 8.131], [4.178, 5.741, 1.962], [9.11, 2.644, 5.936], [8.605, 5.788, 10.139], [10.264, 0.614, 10.307], [0.614, 6.307, 0.914], [0.52, 8.505, 9.767], [3.308, 7.324, 10.399], [4.353, 7.513, 4.958], [8.269, 2.446, 1.191], [9.623, 7.105, 7.351], [4.597, 8.428, 2.121], [0.489, 4.736, 6.664], [9.264, 4.664, 2.636], [7.151, 0.805, 5.097], [4.263, 7.847, 7.671], [8.128, 4.678, 7.754], [4.73, 1.926, 5.858], [9.348, 1.769, 3.646], [2.582, 3.544, 1.95], [10.334, 9.582, 2.109], [3.681, 4.488, 10.132], [8.091, 8.743, 0.603], [5.3, 3.205, 1.503], [6.205, 8.662, 9.049], [3.854, 9.981, 9.7], [2.109, 9.63, 1.137], [2.124, 2.078, 10.191], [1.118, 6.132, 8.889], [5.234, 4.926, 6.064], [4.693, 1.983, 9.282], [2.226, 8.719, 3.755], [7.114, 2.118, 7.528], [4.824, 10.096, 4.252], [6.254, 6.57, 0.915]], "O": [[0.658, 4.031, 10.259], [0.365, 2.547, 1.805], [10.23, 8.523, 4.667], [4.14, 3.658, 3.916], [0.317, 9.411, 7.248], [7.622, 9.369, 3.362], [8.636, 9.313, 8.476], [2.957, 3.814, 6.225], [0.793, 6.341, 3.644], [0.662, 0.8, 5.667], [1.898, 0.899, 3.136], [6.383, 1.002, 2.47]], "Si": [[8.32, 6.023, 6.667], [6.208, 1.242, 6.474], [6.409, 1.924, 9.049], [10.026, 8.499, 8.329], [7.524, 9.511, 9.69], [1.577, 7.163, 10.208], [5.903, 7.275, 8.052], [3.577, 8.89, 0.637], [6.431, 0.003, 3.716], [10.226, 6.102, 2.412], [5.716, 6.356, 5.315], [1.618, 2.479, 2.826], [4.459, 3.59, 5.483], [8.621, 3.038, 7.511], [10.381, 2.018, 4.978], [8.036, 2.235, 4.632], [6.756, 2.55, 2.11], [1.063, 7.672, 4.571], [2.192, 3.653, 0.292], [0.668, 1.67, 9.254], [0.478, 9.723, 0.479], [4.809, 9.38, 8.394], [10.374, 5.465, 10.077], [0.66, 6.285, 7.215], [7.918, 6.976, 0.779], [3.303, 8.033, 6.264], [1.463, 9.854, 2.727], [4.987, 3.35, 10.323], [7.258, 4.973, 9.202], [5.445, 6.794, 2.387], [4.117, 4.119, 2.391], [1.496, 4.07, 5.643], [8.78, 8.856, 2.231], [8.814, 1.567, 10.279], [1.441, 10.471, 6.822], [9.408, 2.961, 2.358], [3.969, 8.674, 3.699], [7.877, 5.101, 3.751], [4.237, 0.244, 5.753], [3.207, 1.079, 9.332], [4.596, 6.055, 0.201]]}}, "structure_relaxed_by_dft": {"cubic_cell_side_angstrom": 10.484, "positions_angstrom": {"Ca": [[3.612, 5.309, 7.881], [8.477, 8.927, 5.743]], "N": [[8.839, 7.13, 2.281], [2.879, 9.758, 6.213], [8.599, 5.572, 5.128], [1.129, 3.084, 4.381], [6.832, 7.068, 6.599], [6.584, 3.495, 9.728], [7.325, 0.716, 9.85], [5.738, 5.888, 9.023], [6.407, 6.227, 3.709], [5.328, 10.373, 7.087], [1.796, 7.143, 6.14], [9.547, 2.389, 8.82], [7.174, 3.373, 3.635], [1.835, 0.961, 8.113], [4.185, 5.743, 1.961], [9.099, 2.644, 5.927], [8.599, 5.78, 10.132], [10.252, 0.622, 10.298], [0.623, 6.293, 0.918], [0.52, 8.508, 9.763], [3.304, 7.327, 10.391], [4.354, 7.503, 4.952], [8.253, 2.448, 1.188], [9.61, 7.094, 7.343], [4.604, 8.424, 2.112], [0.494, 4.702, 6.697], [9.249, 4.658, 2.624], [7.144, 0.804, 5.089], [4.259, 7.837, 7.659], [8.107, 4.676, 7.746], [4.717, 1.925, 5.846], [9.341, 1.768, 3.635], [2.581, 3.542, 1.944], [10.323, 9.587, 2.113], [3.677, 4.49, 10.124], [8.087, 8.739, 0.604], [5.29, 3.212, 1.504], [6.191, 8.652, 9.045], [3.843, 9.973, 9.688], [2.108, 9.619, 1.144], [2.118, 2.086, 10.158], [1.109, 6.138, 8.89], [5.228, 4.928, 6.067], [4.683, 1.98, 9.266], [2.229, 8.699, 3.748], [7.104, 2.116, 7.518], [4.821, 10.085, 4.249], [6.261, 6.56, 0.907]], "O": [[0.643, 4.023, 10.248], [0.375, 2.539, 1.807], [10.223, 8.502, 4.644], [4.11, 3.687, 3.924], [0.317, 9.383, 7.231], [7.611, 9.356, 3.361], [8.623, 9.297, 8.465], [2.961, 3.8, 6.244], [0.805, 6.315, 3.638], [0.648, 0.799, 5.662], [1.914, 0.896, 3.147], [6.375, 0.999, 2.459]], "Si": [[8.313, 6.014, 6.657], [6.2, 1.238, 6.467], [6.4, 1.92, 9.039], [10.017, 8.484, 8.327], [7.512, 9.501, 9.681], [1.575, 7.167, 10.209], [5.899, 7.267, 8.044], [3.584, 8.892, 0.641], [6.42, 0.003, 3.711], [10.219, 6.088, 2.41], [5.716, 6.353, 5.307], [1.628, 2.477, 2.831], [4.454, 3.588, 5.483], [8.609, 3.041, 7.498], [10.369, 2.024, 4.969], [8.027, 2.229, 4.622], [6.742, 2.554, 2.11], [1.071, 7.65, 4.558], [2.181, 3.651, 0.29], [0.657, 1.672, 9.235], [0.476, 9.725, 0.484], [4.798, 9.37, 8.386], [10.365, 5.462, 10.066], [0.657, 6.263, 7.213], [7.919, 6.969, 0.782], [3.298, 8.014, 6.252], [1.462, 9.842, 2.733], [4.973, 3.341, 10.309], [7.25, 4.968, 9.202], [5.457, 6.786, 2.38], [4.107, 4.127, 2.393], [1.502, 4.064, 5.652], [8.776, 8.851, 2.234], [8.8, 1.568, 10.267], [1.434, 10.454, 6.804], [9.402, 2.953, 2.345], [3.973, 8.664, 3.69], [7.879, 5.094, 3.752], [4.219, 0.242, 5.746], [3.2, 1.081, 9.306], [4.581, 6.058, 0.197]]}}, "run_times": ["melt and quench on the learned potential PET-MAD-S 1.6 (with VASP's single points, to correct its pressure), 6 runs (98 to 103 atoms): 4,231 to 4,510 s each on 4 vCPUs (Intel Xeon).", "r²SCAN+rVV10 relaxation in VASP, 6 runs (98 to 103 atoms): 294 to 1,498 s each on 16 vCPUs (AMD EPYC, Intel Xeon).", "r²SCAN response to a field in VASP, 4 runs (103 atoms): 595 to 1,017 s each on 16 vCPUs (AMD EPYC, Intel Xeon).", "r²SCAN+rVV10 force constants in VASP, 4 runs (103 atoms): 463 to 1,520 s each on 16 vCPUs (AMD EPYC, Intel Xeon).", "r²SCAN+rVV10 elastic constants in VASP, 6 runs (98 to 103 atoms): 619 to 1,022 s each on 16 vCPUs (AMD EPYC, Intel Xeon).", "HSE06 levels in VASP, 4 runs (103 atoms): 107 to 148 s each on 16 vCPUs (AMD EPYC, Intel Xeon).", "r²SCAN optical spectrum in VASP, 4 runs (103 atoms): 434 to 708 s each on 16 vCPUs (AMD EPYC, Intel Xeon)."]}